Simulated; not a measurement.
{"formula": "La2Pt6P3", "space_group": "I4_1/amd", "property": "optical response and colour of a metal", "method": {"name": "r²SCAN", "program": "dft", "known_error": "In our tests on 21 metals, its reflectance near 633 nm missed the measured one by 4 percentage points in the median, but by 19 to 28 in copper, TiN and AuAl₂, and in an earlier test by 38 in VN."}, "notes": ["The spectrum is that of independent particles, without local fields or spin–orbit coupling. The free electrons' damping isn't calculated, but taken as 0.1 eV. The transitions between bands are smeared by 0.1 eV, and their lifetimes, which would smooth peaks and dips, are left out.", "A reflectance is a flat surface's at normal incidence, and the colour is that of its mirror reflection in daylight. They and ε are means over polarisations. The film is free-standing and has that mean ε, and the sunlight is AM1.5G. The sphere is far smaller than the wavelength, and a value for a range is a mean over photon energy. The dip is the lowest clear local minimum from 390 to 750 nm, and its place is only rough.", "r²SCAN misplaces the f levels of La, so the transitions from or to them are unreliable.", "The lowest plasmon is taken as the first energy at which ε₁ rises through zero with an ε₂ under 2, or under 5 if that zero is sharp. The strongest peak of energy loss can lie far higher. Over 8 eV ε₁ often grazes zero, so the plasmon can be many eV wide, and another zero could have counted. Its energy hasn't been tested against measurement."], "values": {"unscreened_plasma_energy_of_free_electrons_eV": 3.17, "least_unscreened_plasma_energy_over_polarisations_eV": 1.06, "polarisation_of_plasmon_and_onset": "across c", "lowest_plasmon_eV": 13.66, "interband_onset_eV": null, "reflectance_percent": {"450 nm": 41, "550 nm": 43, "633 nm": 49, "650 nm": 50}, "permittivity_at_633_nm": {"ε1": 2.0, "ε2": 17}, "dip_in_reflectance": {"wavelength_nm": 490, "reflectance_percent": 40}, "interband_ε2": {"0.5 eV": 54, "0.75 eV": 29, "1 eV": 21, "1.25 eV": 18, "1.5 eV": 18, "2 eV": 16, "3 eV": 14, "5 eV": 8.3}, "colour_CIELAB": {"L*": 72, "a*": 4, "b*": 3, "C*": 5}, "sunlight_absorbed_by_an_opaque_piece_percent": 49, "daylight_through_a_10_nm_film_percent": 32, "width_of_hyperbolic_range_eV": 0.0, "absorption_of_a_small_sphere_in_water_um2_per_um3": {"400 to 700 nm": 15, "700 to 1350 nm": 6.7}, "mean_interband_ε2_from_800_to_2500_nm": 25}, "structure": {"origin_choice": 2, "cell": {"a": 4.168, "c": 46.158}, "sites": [["La", "8e", 0, 0.25, 0.1746], ["Pt", "8e", 0, 0.25, 0.1001], ["Pt", "8e", 0, 0.25, 0.2739], ["Pt", "8e", 0, 0.25, 0.7718], ["P", "4a", 0, 0.75, 0.125], ["P", "8e", 0, 0.25, 0.048]], "relaxed_in": "r²SCAN", "starting_structure": "a guess, made by putting other elements into another crystal's structure, and relaxing or resizing it with learned potentials"}, "ground_state": {"method": "r²SCAN", "program": "dft", "energy_above_hull_meV_per_atom": 17, "magnetic_order": "none"}, "notes_on_the_results": {"notes": ["The free electrons' plasma energy is 3.17 eV (3.8 across c and 1.1 along c). The plasmon is given for light polarised across c, where the crystal conducts best. That polarisation's ε₁ first rises through zero at 1.50 eV, but with an ε₂ of 14 that is too damped to count as a plasmon. The lowest zero that is sharp, or has little loss, is the plasmon at 13.66 eV.", "For light polarised across c, the ε₂ of the transitions between bands is already over 1 at 0.3 eV, the lowest energy that is looked at, so no onset is given. A clear window, in which it stays under 1 just above the plasmon, is looked for only where the plasmon lies under 5 eV.", "The absorption of a small sphere of it in water has no strong, clear peak between 0.5 and 5 eV, but rises to 48 μm² per μm³ by 5 eV. The sphere's plasmon needs ε₁ near −3.5 and a small ε₂.", "From 0.3 eV, the lowest energy that is looked at, to 1.49 eV, ε₁ is negative for one polarisation and positive for another, and that is the widest of several such stretches. But to count as hyperbolic it has to be larger in size than ε₂ in both, and no such range is 0.05 eV wide. Within that stretch it comes nearest at 0.44 eV, where ε is −84 + 94i across c and 29 + 46i along c."]}, "run_times": {"this_property": ["r²SCAN single point with independent-particle optics (22 atoms, 169 k-points, 375 bands, k·p interpolation between the k-points): 11 min on 4 vCPUs (Intel Xeon)."]}}